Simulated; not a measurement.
{"formula": "Tl2Cu2Zr3S8", "space_group": "C2/m", "property": "Bader charges", "method": {"name": "r²SCAN, with Bader's analysis of the density", "program": "our DFT code", "known_error": "In our tests on over 100 crystals, our DFT code's and VASP's mean charges of an element differed by 0.01 e in the median, and by about 0.3 e at most, in perchlorates, where our DFT code's match a calculation with all the electrons."}, "notes": ["Sites are numbered by element in the order of the structure's list, and are given only where an element's atoms differ by 0.05 e or more.", "A Bader charge is not an oxidation state: in a salt it's usually smaller, and in an alloy it also counts how the atoms share the space.", "Our own script averages the atoms' charges, and gives any maximum of the density on a bond between two like atoms of a non-metal or metalloid to those atoms.", "The values leave out spin–orbit coupling.", "The remaining notes are on the crystal's structure and ground state.", "r²SCAN puts Cu's and Ag's filled d levels too high, so such a compound's gap is typically 0.6 to 1.1 eV too narrow, and can close."], "values": {"mean_charges_e": {"Tl": 0.7, "Cu": 0.44, "Zr": 2.17, "S": -1.1}, "charges_of_unlike_sites_e": {"S1": -1.09, "S2": -1.15, "S3": -1.1, "S4": -1.06}, "mean_basin_volumes_Å3": {"Tl": 28.4, "Cu": 12.4, "Zr": 12.4, "S": 27.5}}, "structure": {"cell": {"a": 14.325, "b": 3.718, "c": 14.003, "beta": 114.42}, "sites": [["Tl", "4i", 0.1722, 0, 0.8005], ["Cu", "4i", 0.4557, 0, 0.8052], ["Zr", "2a", 0, 0, 0], ["Zr", "4i", 0.1566, 0, 0.3804], ["S", "4i", 0.1415, 0, 0.1905], ["S", "4i", 0.205, 0, 0.5793], ["S", "4i", 0.3981, 0, 0.0436], ["S", "4i", 0.4763, 0, 0.6521]], "relaxed_in": "r²SCAN", "starting_structure": "a calculated one from the Materials Project"}, "ground_state": {"method": "r²SCAN", "program": "our DFT code", "energy_above_hull_meV_per_atom": 0, "magnetic_order": "none"}, "run_times": {"this_property": ["Our DFT code, r²SCAN single point with Bader charges (15 atoms, 144 k-points): 7 s on 16 vCPUs (AMD EPYC)."]}}